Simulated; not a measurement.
{"material": "amorphous Si₅₇H₃₅C₈ at 2.213 g/cm³", "nominal_atomic_percent": {"C": 8.0, "H": 35.0, "Si": 57.0}, "how_its_cells_were_made": "Learned potentials (NEPs) cooled 6 melts of about 132 atoms (starting temperature 2100 to 3300 K) at 4.6 to 7.3 K/ps, at the stated density. Of several coolings of each, the amorphous one of lowest energy was annealed by the learned potential PET-MAD. The amorphous ones were 6 from NEP89. VASP, in r²SCAN+rVV10 without spin, then relaxed each glass's atoms at 0 K. Springs hindered gas molecules from forming while it was hot. The density is an input. So fast a quench leaves far more dangling bonds than a real film has, and the composition may really crystallise or unmix.", "caution": "Some of these results are doubtful; see the notes after them.", "remarks": ["Some of these results are doubtful; see the notes after them."], "cell": "Number 2 of 6. One cell's values scatter about the glass's.", "atoms_in_the_cell": {"C": 10, "H": 46, "Si": 75}, "structure": {"method": "A learned potential's quench, last relaxed in r²SCAN+rVV10 by our DFT code.", "cubic_cell_side_angstrom": 11.948, "positions_angstrom": {"C": [[5.74, 9.44, 9.13], [2.31, 11.4, 9.18], [4.48, 7.82, 5.66], [2.5, 10.21, 2.01], [0.25, 11.72, 0.42], [3.6, 0.57, 6.02], [4.18, 9.22, 6.19], [1.94, 10.31, 3.41], [1.61, 8.69, 10.67], [1.74, 9.0, 4.15]], "H": [[0.31, 11.69, 1.5], [2.96, 7.81, 2.05], [2.58, 10.97, 4.0], [4.93, 11.68, 8.1], [2.24, 8.53, 9.8], [11.85, 9.3, 1.74], [4.65, 6.18, 11.4], [4.05, 8.48, 11.72], [4.78, 9.78, 9.5], [1.74, 11.38, 8.25], [5.57, 8.87, 8.22], [5.08, 9.83, 6.27], [4.46, 1.16, 6.34], [3.51, 9.79, 1.99], [0.14, 10.7, 0.05], [4.24, 11.8, 2.83], [4.11, 7.73, 9.46], [4.34, 7.75, 4.58], [3.92, 11.81, 5.27], [2.16, 9.29, 11.39], [2.61, 8.35, 4.11], [1.18, 0.2, 0.03], [1.42, 11.0, 5.96], [3.07, 10.63, 9.13], [3.92, 4.73, 0.48], [3.74, 10.92, 11.58], [1.0, 9.35, 8.13], [2.77, 0.43, 9.29], [0.99, 0.84, 3.39], [6.37, 10.27, 8.83], [2.85, 1.24, 5.6], [11.38, 10.47, 9.02], [1.87, 9.59, 1.38], [1.48, 9.17, 5.2], [2.55, 11.2, 1.55], [5.52, 7.54, 5.84], [4.9, 9.71, 3.78], [3.71, 9.21, 7.18], [3.49, 9.75, 5.54], [1.65, 11.22, 10.01], [0.91, 8.44, 3.73], [6.23, 2.37, 7.27], [0.72, 9.24, 10.37], [6.12, 11.36, 5.59], [3.18, 0.05, 6.87], [0.98, 10.81, 3.37]], "Si": [[3.49, 6.56, 6.61], [6.71, 8.41, 10.34], [10.76, 6.78, 11.36], [5.52, 0.44, 9.25], [0.04, 6.44, 2.72], [10.47, 11.39, 4.34], [9.36, 1.63, 1.57], [6.7, 5.97, 8.24], [5.71, 2.13, 4.12], [1.14, 2.56, 8.08], [11.02, 11.63, 8.15], [8.43, 2.6, 8.93], [6.96, 4.94, 6.22], [8.77, 3.71, 6.94], [0.13, 11.72, 6.01], [9.3, 7.91, 0.75], [8.15, 9.54, 11.65], [6.86, 0.29, 4.65], [8.32, 9.12, 7.0], [10.39, 8.32, 6.27], [11.33, 4.43, 1.76], [10.75, 0.82, 11.74], [1.39, 5.1, 10.32], [6.86, 4.16, 9.63], [3.27, 4.32, 6.09], [3.7, 3.38, 11.46], [6.9, 11.31, 0.47], [4.49, 6.55, 8.66], [1.48, 2.84, 11.06], [10.4, 3.36, 9.76], [1.52, 3.57, 4.77], [5.21, 4.12, 5.04], [1.25, 6.58, 6.72], [9.98, 3.23, 3.16], [8.38, 4.89, 3.09], [8.91, 0.61, 5.54], [8.86, 11.61, 11.08], [10.33, 5.15, 8.16], [8.86, 11.34, 7.47], [10.11, 4.58, 11.69], [8.17, 7.64, 8.76], [3.07, 4.75, 1.83], [5.86, 7.21, 2.08], [7.74, 4.52, 11.73], [9.63, 11.33, 2.14], [1.32, 3.28, 1.33], [2.03, 6.75, 1.6], [0.29, 5.59, 4.83], [6.19, 9.2, 3.26], [9.89, 9.2, 4.25], [5.16, 7.5, 11.84], [4.9, 11.82, 11.38], [1.09, 7.07, 11.48], [3.55, 4.78, 9.67], [7.36, 11.11, 2.67], [7.82, 6.26, 1.34], [0.29, 2.07, 6.03], [10.4, 7.22, 9.17], [0.68, 4.83, 8.14], [4.11, 1.33, 2.7], [11.74, 1.51, 9.61], [10.07, 2.61, 5.42], [6.63, 3.54, 2.58], [7.33, 2.42, 0.69], [10.23, 6.01, 5.9], [5.47, 2.6, 8.56], [8.19, 6.27, 4.88], [0.09, 8.25, 7.79], [3.34, 3.17, 8.06], [10.82, 8.42, 2.34], [7.81, 0.4, 9.19], [1.89, 1.98, 3.07], [5.03, 5.18, 2.96], [7.73, 8.55, 4.83], [5.03, 1.85, 0.6]]}}, "density": {"method": "It's an input.", "g_per_cm3": 2.21}, "pressure": {"method": "The static pressure at that density, in r²SCAN+rVV10 by our DFT code.", "known_error": "It was within 1.5 GPa of VASP's in 19 films. It depends on the quench, and isn't a prediction of a deposited film's stress.", "gpa": 8.2}, "thermal_conductivity": {"method": "Calculated by the harmonic theory of Allen and Feldman, in r²SCAN+rVV10 without spin, by our plane-wave PAW DFT code. That relaxed the cell's atoms again at its volume, to 0.003 eV/Å, and found its force constants by perturbation theory, at 500 eV and the k-point (¼, ¼, ¼). They were interpolated to 4×4×4 wavevectors, with the long-ranged forces of the Born charges. A mode's diffusivity sums its couplings to the others by the heat flux, and we gave that sum's delta function a Gaussian's standard deviation of 1.2 meV, which is four spacings of the lower half of the modes. The modes have Bose–Einstein statistics, and the structure is frozen at every temperature. Anharmonicity, the long free paths of sound waves, any electrons' heat and a film's interfaces are left out.", "known_error": "It failed its check, and can read far too low. For 17 films of silicon nitride, silicon and carbon at room temperature, it gave a median 0.7 of the measured value, and 0.4 to 1.0 for eight in ten. It told them apart no better than one constant does. Hydrogenated silicon came out at a third of the measured value, and a bulk diamond-like carbon at under a tenth. Three carbon films read 0.8 to 1.5 at room temperature, and 0.4 to 0.9 at 100 K.", "cautions": ["Some of these results are doubtful; see the notes after them."], "at_300_k_w_per_m_k": 0.596, "along_x_y_and_z_at_300_k_w_per_m_k": [0.556, 0.549, 0.684], "by_temperature_w_per_m_k": {"100 K": 0.371, "150 K": 0.474, "200 K": 0.535, "250 K": 0.573, "300 K": 0.596, "400 K": 0.624, "500 K": 0.638, "600 K": 0.646}, "notes_on_the_results": {"cautions": ["In this cell, halving or doubling the Gaussian changes the value at 100 K by 10%."]}}, "dielectric_response": {"method": "Perturbation theory in r²SCAN+rVV10 by our DFT code, on a shifted 2×2×2 mesh, with the ions' part from the harmonic modes at Γ. One soft mode can dominate that part in a cell.", "known_error": "These weren't checked against measurements, and defect levels in a quenched cell's gap can inflate them. In 16 cells the electronic constant was a median 7% above that of a method in VASP, and the static one 11%.", "electronic_dielectric_constant": 13.7, "static_dielectric_constant": 15.7, "mean_born_charges_e": {"C": -0.47, "H": -0.23, "Si": 0.2}}, "notes_on_the_results": {"caution": ["Some or all of this glass's cells have partly unmixed, into domains about as wide as a cell. So the values can depend on the cell's size, and needn't be a uniform glass's."], "remarks": ["The cells together hold free molecules, which a real film might lose: 3 C3H8, 12 CH4."]}, "run_times": ["r²SCAN+rVV10 relaxation, perturbation theory with a field and Allen–Feldman sums in our DFT code (131 atoms): 1,633 s on 16 vCPUs (AMD EPYC)."]}